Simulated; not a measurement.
{"series": "Mo(N(CH3)2)4* + H* → Mo(N(CH3)2)3* + HN(CH3)2* on Mo(110)", "what_changes": "the layer that covers the face", "about": "These values are gathered from the members' own records, and the series may have further members that aren't given here. A pair of members is compared in the methods that have both. The methods disagree on it if two put it in opposite orders, each by more than any stated margin, and it's otherwise too close to tell if one is within that margin. Signs are counted likewise. A percentage is null where the mean size is within the margin. Agreement between methods doesn't show that they're right.", "quantities": [{"quantity": "the top above the reactants, in eV", "methods_and_checks": ["Plane-wave PAW DFT. rev-vdW-DF2 made the structures and vibrations, from starts that learned potentials proposed, and r²SCAN+rVV10, optB88-vdW and RPBE are single points on those structures. optB88-vdW is close kin to rev-vdW-DF2, so their agreement shows little. RPBE has no dispersion, so it binds large fragments too weakly, to the slab and to each other. A star marks what is adsorbed. Energies are electronic, with no zero-point energy unless they say so. PET-MAD ran with D3 dispersion. A covered cell keeps its whole layer, and no barrier to getting through that is counted. Against 15 barriers of small molecules on Ru, Rh, Ir and NiAl, derived from measurements (three are those of functionals that match molecular beams, one of them RPBE), the mean absolute error was 0.41 eV (46% of the mean size) in rev-vdW-DF2, 0.50 (55%) in r²SCAN+rVV10, 0.35 (39%) in optB88-vdW and 0.16 (18%) in RPBE. On average rev-vdW-DF2 put the 7 from the gas 0.56 eV (77%) too low, the 5 splittings on the surface 0.29 eV (31%) too low and the 3 recombinations 0.28 eV (22%) too high. In rev-vdW-DF2, 29 differences between them of over 0.2 eV (0.87 on average) were 58% off, and 86% had the right sign. So rev-vdW-DF2 missed our pass mark (0.2 eV and 25%, with differences under 50% off and 85% right in sign). RPBE met it. Trends between faces are barely tested. No measured case had a halogen, a precursor or a large ligand, or was on Mo or a silicide. That check is of clean faces. Among spectators only two values were checked, water's binding among O on Ru and CO's barrier to burning among O on Rh (with 0.44 of a layer, against the measured 0.5), and the mean absolute error was 0.18 eV (20% of the mean size) in rev-vdW-DF2, 0.33 (37%) in r²SCAN+rVV10, 0.18 (21%) in optB88-vdW and 0.27 (30%) in RPBE. These are too few for a pass."], "members": [{"member": "none", "rev-vdW-DF2": 1.39, "optB88-vdW": 1.42, "RPBE": 1.33}, {"member": "H*, 8 in the cell, or 4.6 a nm²", "note": "Its own record lists doubts.", "rev-vdW-DF2": 1.27, "r²SCAN+rVV10": 1.35, "optB88-vdW": 1.29}, {"member": "H*, 20 in the cell, or 11.4 a nm²", "note": "Its own record lists doubts.", "rev-vdW-DF2": 1.39, "r²SCAN+rVV10": 1.52, "optB88-vdW": 1.44, "RPBE": 1.66}]}]}